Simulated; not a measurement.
{"material": "amorphous SiO₂/largely crystalline HfO₂ with an oxide layer of Ga, at 3.6×10¹⁴ cations/cm²", "family": "thinner and thicker dipole layers between amorphous silica and largely crystalline hafnia", "design": {"dopant": "Ga", "codopant": null, "share": 50, "cations": 4}, "added_cations_1e14_per_cm2": {"Ga": 3.63}, "method": "Learned potentials made this structure. NEP89 quenched the two films, and PET-MAD relaxed them, and then, with every mass set to 25 u, melted the middle of the stack at 5000 K, held it at 3200 K for 4.5 ps, cooled it to 1400 K in 9 ps and then to 100 K, and relaxed it. r²SCAN at 500 eV (PAW, Γ point, dipole correction) then relaxed it for up to 12 steps, towards 0.12 eV/Å. Atoms tagged 0 stayed where the potentials put them, and those tagged 2 moved as one body. The undoped stacks' and crystalline oxides' values were calculated beforehand in the DFT code, with the same PAW files. A threshold shift is the vacuum step of a blank, which is the same stack with a layer of HfO₂, less this stack's. The blank's layer has as many cations as this one. What HSE06 adds to the blank is taken from a blank with eight. No cell was tested for whether bonds still join the silica to the hafnia.", "check_against_measurements": "At this dose the method failed its check. With La, Al and Y, mean shifts from the blank were 0.165 V off, where predicting no shift gives 0.166, though the three came out in the measured order. From the stack with no layer, which wasn't the check's zero, they were 0.05 V off. The measured values were interpolated or scaled from other doses, and the other elements and quantities are unchecked at this one. No measured shift was compared for Ga.", "limits": "There is no silicon channel, gate metal or fixed charge, and the layer was put at the interface by hand. The potentials have no explicit long-range electrostatics. PET-MAD's energies favour large dipoles more than r²SCAN's do, so it probably exaggerates differences between layers. The slab's free faces can set its gap. The melt's height is fixed by an assumed volume for each oxide, which the added thickness mostly repeats.", "note": "This is one small glass. Its step scatters from glass to glass by 0.6 to 1.2 V, depending on the layer, so only the mean of many is a prediction. A state's shares are as the DFT code divides it among the atoms, and another division would give other shares.", "zero_of_the_shifts": "The blank only adds HfO₂ to HfO₂, which should shift nothing, yet its vacuum step lies 0.21 ± 0.05 V from that of the stack with no layer, for an unknown cause. So the zero of these shifts is unsure by about that much, and those from the blank were mostly more negative than the measured ones.", "threshold_shift_of_all_cells_V": {"mean": 0.1, "standard_error": 0.074, "cells": 126, "mean_from_the_stack_with_no_layer": 0.311}, "r2SCAN": {"vacuum_step_hafnia_less_silica_eV": -0.749, "slab_gap_eV": 4.222, "highest_filled_state_shares": {"O": 0.94, "Si": 0.0, "Hf": 0.05, "Ga": 0.01}, "lowest_empty_state_shares": {"O": 0.6, "Si": 0.08, "Hf": 0.11, "Ga": 0.21}, "threshold_shift_V": -1.069, "largest_force_left_eV_per_angstrom": 0.088, "dopants": {"Ga": {"effective_coordination_number": 3.29, "oxygen_bond_angstrom": 1.82, "share_of_its_oxygens_on_Si": 0.07, "share_of_its_oxygens_on_Hf": 1.0}}, "Si_O_Si_bridges": 44, "oxygens_on_one_Si": 8, "O_O_bonds": 0}, "structure_from_the_learned_potentials": {"cell_angstrom": [10.5, 10.5, 28.0], "elements": "O O O Si O O Si Si O O O O O O Si O O Si Si O O O Si O O Si Si Si Si O O O Si Si O O O O O O O O O Si O Si O O O O O O Si Si Si O Si O Si O Si O O Si O Si Si O O O O O O O Hf Hf O O O Hf O O O Hf O Hf Hf O O O O Hf O Hf O O Hf O Hf O Hf O O Hf O Hf O O O O O O Hf O O O O Hf Hf Hf O O O O O Hf O Hf O O O Hf Hf Hf O O Hf O Hf O O O O O O O Ga O Ga Ga Ga O O O", "tags": "0101010001001100011110011111000000101000011100110011001110000000111100112121111221111222211111112111122221221222211122112221111212112112212211211111111111", "positions_angstrom": [[1.491, 1.993, 8.973], [2.64, 3.963, 10.691], [9.067, 2.102, 5.467], [6.542, 8.853, 10.708], [9.126, 8.83, 7.624], [4.056, 8.352, 13.905], [10.117, 4.784, 8.348], [3.852, 3.66, 6.636], [1.049, 8.034, 7.691], [2.288, 1.773, 12.617], [8.272, 7.332, 5.624], [5.706, 0.946, 8.194], [7.523, 2.03, 10.014], [0.166, 10.23, 8.862], [5.2, 6.271, 7.25], [8.322, 10.027, 5.429], [3.523, 3.583, 8.196], [0.739, 0.838, 9.812], [2.414, 4.507, 12.236], [0.766, 4.431, 12.38], [9.117, 9.059, 12.116], [2.605, 4.09, 5.724], [10.39, 8.672, 8.627], [1.756, 0.051, 10.782], [9.902, 4.032, 17.482], [8.653, 2.068, 11.162], [8.003, 10.016, 12.851], [9.941, 4.786, 11.555], [1.323, 4.971, 6.098], [8.034, 4.657, 5.821], [4.728, 7.453, 6.244], [4.507, 6.543, 8.698], [7.152, 0.854, 8.945], [3.943, 8.838, 6.54], [2.596, 7.8, 10.261], [4.949, 4.838, 6.546], [10.106, 4.688, 9.948], [9.481, 3.463, 7.644], [6.614, 1.457, 5.748], [8.233, 0.871, 7.726], [0.058, 4.29, 5.358], [7.19, 9.943, 9.706], [2.879, 6.042, 12.36], [3.881, 7.89, 9.336], [1.112, 4.947, 7.726], [1.286, 8.006, 6.079], [10.064, 1.562, 10.66], [3.715, 1.696, 10.32], [4.82, 10.1, 6.114], [6.773, 6.34, 7.512], [8.798, 3.563, 11.897], [10.101, 7.858, 9.983], [9.26, 3.594, 6.027], [5.319, 1.043, 6.604], [2.851, 2.859, 9.499], [2.774, 10.487, 14.68], [2.957, 0.858, 11.509], [9.29, 6.03, 7.709], [9.034, 8.709, 6.0], [0.013, 8.662, 5.35], [8.076, 6.075, 6.628], [2.578, 8.879, 5.69], [1.52, 6.485, 5.601], [8.101, 0.973, 6.103], [6.595, 9.527, 12.185], [4.168, 9.987, 13.904], [9.068, 7.691, 11.217], [9.406, 6.265, 11.944], [3.565, 8.89, 8.119], [4.25, 2.17, 6.208], [3.184, 3.895, 13.567], [8.158, 1.186, 12.462], [6.877, 5.349, 21.943], [7.54, 3.969, 18.841], [4.165, 5.586, 22.043], [6.845, 10.189, 15.938], [5.601, 8.753, 16.206], [8.049, 9.484, 17.33], [1.102, 2.63, 15.551], [4.281, 1.684, 22.082], [8.189, 0.235, 22.085], [5.407, 0.307, 14.399], [6.627, 1.561, 16.76], [9.282, 5.733, 18.394], [2.052, 7.569, 15.722], [6.946, 7.277, 21.257], [1.382, 3.542, 20.474], [5.243, 7.299, 22.476], [10.462, 3.467, 22.062], [0.837, 10.019, 18.707], [6.066, 3.582, 13.379], [2.624, 2.097, 14.58], [5.163, 6.698, 17.781], [2.802, 7.963, 12.225], [8.326, 1.128, 19.687], [5.596, 6.294, 14.967], [9.539, 9.057, 21.878], [2.515, 6.695, 19.031], [4.62, 1.825, 17.626], [8.667, 2.928, 15.073], [0.873, 2.488, 17.483], [8.005, 8.035, 22.65], [8.292, 6.159, 20.112], [9.155, 5.086, 21.637], [5.672, 1.933, 20.65], [8.061, 3.024, 16.996], [2.695, 2.093, 21.001], [4.875, 5.374, 20.228], [2.666, 1.466, 17.693], [2.31, 4.999, 21.48], [2.959, 10.476, 22.242], [8.464, 8.99, 20.168], [6.367, 3.855, 20.495], [6.458, 4.236, 16.274], [3.323, 9.482, 19.958], [3.6, 5.319, 16.321], [10.238, 6.746, 22.123], [4.154, 8.913, 21.712], [4.956, 4.356, 14.868], [9.341, 10.341, 18.405], [4.612, 3.634, 22.557], [5.473, 10.494, 22.203], [8.0, 3.274, 21.541], [8.118, 9.967, 14.411], [9.562, 1.499, 17.329], [3.712, 5.23, 18.335], [4.78, 3.458, 18.642], [9.366, 1.778, 21.419], [7.531, 7.567, 10.689], [0.187, 0.329, 22.03], [5.482, 0.212, 18.634], [1.428, 8.338, 17.634], [6.809, 0.094, 20.577], [4.098, 7.408, 15.92], [1.215, 8.57, 13.09], [2.858, 7.327, 21.938], [1.668, 0.197, 20.509], [8.218, 6.466, 16.962], [1.274, 6.804, 20.731], [5.779, 8.748, 20.309], [0.357, 1.85, 19.835], [0.018, 5.074, 20.103], [0.816, 8.773, 20.846], [0.058, 7.241, 18.591], [5.032, 8.454, 10.369], [4.21, 2.597, 15.706], [6.538, 6.11, 16.631], [3.411, 8.741, 17.41], [1.293, 9.046, 14.826], [7.665, 2.97, 13.682], [4.665, 9.079, 18.647], [3.808, 10.159, 12.249], [1.98, 3.924, 18.586], [0.344, 9.421, 16.293]]}, "structure_after_r2SCAN": {"cell_angstrom": [10.5, 10.5, 28.0], "elements": "O O O Si O O Si Si O O O O O O Si O O Si Si O O O Si O O Si Si Si Si O O O Si Si O O O O O O O O O Si O Si O O O O O O Si Si Si O Si O Si O Si O O Si O Si Si O O O O O O O Hf Hf O O O Hf O O O Hf O Hf Hf O O O O Hf O Hf O O Hf O Hf O Hf O O Hf O Hf O O O O O O Hf O O O O Hf Hf Hf O O O O O Hf O Hf O O O Hf Hf Hf O O Hf O Hf O O O O O O O Ga O Ga Ga Ga O O O", "tags": "0101010001001100011110011111000000101000011100110011001110000000111100112121111221111222211111112111122221221222211122112221111212112112212211211111111111", "positions_angstrom": [[1.491, 1.993, 8.973], [2.638, 3.957, 10.686], [9.067, 2.102, 5.467], [6.548, 8.85, 10.698], [9.126, 8.83, 7.624], [4.038, 8.332, 13.867], [10.117, 4.784, 8.348], [3.852, 3.66, 6.636], [1.049, 8.034, 7.691], [2.286, 1.757, 12.603], [8.272, 7.332, 5.624], [5.706, 0.946, 8.194], [7.51, 2.035, 10.008], [0.158, 10.233, 8.854], [5.2, 6.271, 7.25], [8.322, 10.027, 5.429], [3.523, 3.583, 8.196], [0.728, 0.842, 9.807], [2.389, 4.49, 12.23], [0.745, 4.397, 12.364], [9.111, 9.058, 12.087], [2.605, 4.09, 5.724], [10.39, 8.672, 8.627], [1.744, 0.049, 10.772], [9.899, 3.988, 17.458], [8.641, 2.064, 11.162], [8.002, 10.015, 12.831], [9.922, 4.776, 11.548], [1.323, 4.971, 6.098], [8.034, 4.657, 5.821], [4.728, 7.453, 6.244], [4.507, 6.543, 8.698], [7.152, 0.854, 8.945], [3.943, 8.838, 6.54], [2.592, 7.79, 10.248], [4.949, 4.838, 6.546], [10.102, 4.684, 9.942], [9.481, 3.463, 7.644], [6.614, 1.457, 5.748], [8.233, 0.871, 7.726], [0.058, 4.29, 5.358], [7.198, 9.94, 9.694], [2.834, 6.031, 12.349], [3.883, 7.891, 9.337], [1.112, 4.947, 7.726], [1.286, 8.006, 6.079], [10.052, 1.573, 10.643], [3.715, 1.687, 10.308], [4.82, 10.1, 6.114], [6.773, 6.34, 7.512], [8.776, 3.568, 11.875], [10.099, 7.847, 9.972], [9.26, 3.594, 6.027], [5.319, 1.043, 6.604], [2.85, 2.853, 9.499], [2.753, 10.452, 14.656], [2.953, 0.846, 11.494], [9.29, 6.03, 7.709], [9.034, 8.709, 6.0], [0.013, 8.662, 5.35], [8.076, 6.075, 6.628], [2.578, 8.879, 5.69], [1.52, 6.485, 5.601], [8.101, 0.973, 6.103], [6.592, 9.523, 12.173], [4.152, 9.966, 13.877], [9.062, 7.682, 11.205], [9.4, 6.259, 11.934], [3.565, 8.89, 8.119], [4.25, 2.17, 6.208], [3.158, 3.879, 13.556], [8.159, 1.166, 12.444], [6.87, 5.336, 21.893], [7.53, 3.953, 18.781], [4.158, 5.573, 21.993], [6.83, 10.169, 15.9], [5.564, 8.754, 16.139], [7.993, 9.446, 17.302], [1.092, 2.592, 15.534], [4.274, 1.671, 22.033], [8.182, 0.222, 22.035], [5.381, 0.309, 14.364], [6.625, 1.539, 16.707], [9.276, 5.708, 18.351], [2.031, 7.555, 15.692], [6.939, 7.264, 21.207], [1.376, 3.529, 20.424], [5.236, 7.286, 22.426], [10.456, 3.454, 22.012], [0.84, 10.019, 18.65], [6.035, 3.569, 13.318], [2.615, 2.062, 14.576], [5.168, 6.656, 17.719], [2.774, 7.953, 12.218], [8.33, 1.098, 19.633], [5.574, 6.274, 14.914], [9.532, 9.044, 21.828], [2.484, 6.681, 18.964], [4.621, 1.813, 17.576], [8.691, 2.925, 15.031], [0.847, 2.442, 17.468], [7.998, 8.022, 22.6], [8.285, 6.146, 20.062], [9.148, 5.073, 21.587], [5.665, 1.92, 20.6], [8.061, 2.989, 16.969], [2.688, 2.08, 20.951], [4.868, 5.36, 20.178], [2.678, 1.444, 17.644], [2.304, 4.986, 21.43], [2.953, 10.463, 22.192], [8.457, 8.977, 20.118], [6.36, 3.842, 20.445], [6.463, 4.196, 16.191], [3.313, 9.468, 19.909], [3.581, 5.297, 16.278], [10.231, 6.733, 22.073], [4.147, 8.9, 21.662], [4.93, 4.341, 14.825], [9.324, 10.265, 18.353], [4.605, 3.621, 22.508], [5.466, 10.481, 22.153], [7.993, 3.26, 21.491], [8.114, 9.937, 14.39], [9.536, 1.451, 17.294], [3.696, 5.206, 18.293], [4.773, 3.442, 18.581], [9.359, 1.765, 21.37], [7.528, 7.558, 10.669], [0.18, 0.316, 21.98], [5.473, 0.198, 18.584], [1.422, 8.318, 17.61], [6.802, 0.08, 20.527], [4.082, 7.389, 15.884], [1.184, 8.553, 13.065], [2.851, 7.314, 21.888], [1.661, 0.184, 20.459], [8.218, 6.402, 16.896], [1.268, 6.791, 20.681], [5.772, 8.735, 20.26], [0.354, 1.846, 19.78], [0.012, 5.06, 20.048], [0.81, 8.76, 20.796], [0.018, 7.247, 18.538], [5.039, 8.463, 10.349], [4.215, 2.579, 15.66], [6.533, 6.064, 16.568], [3.405, 8.705, 17.382], [1.24, 9.011, 14.808], [7.639, 3.035, 13.691], [4.653, 9.073, 18.612], [3.799, 10.143, 12.225], [1.98, 3.901, 18.538], [0.298, 9.393, 16.276]]}, "run_times": ["melt and quench of 2 cells with the learned potential PET-MAD, 64 runs (154 atoms): 1,950 to 4,652 s each on 4 vCPUs (AMD EPYC, Intel Xeon).", "r²SCAN relaxation, 128 runs (154 atoms): 86 to 663 s each on 16 vCPUs (AMD EPYC, Intel Xeon).", "HSE06 single point, 4 runs (154 atoms): 330 to 685 s each on 16 vCPUs (AMD EPYC, Intel Xeon)."]}